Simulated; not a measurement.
{"material": "amorphous Si₀.₉P₀.₁O₂.₀₅ on GaN", "family": "amorphous insulators on GaN and silicon carbide", "design": {"channel": "GaN", "host": "Si", "guest": "P", "share": 0.1, "nitrogen": 0}, "what": "one periodic stack of amorphous Si₀.₉P₀.₁O₂.₀₅ and GaN(0001), with two interfaces", "formula": "Ga120H18N120O91P4Si36", "method": "Quenched from the melt with the learned potential PET-MAD, and partly relaxed in r²SCAN with the channel's inner planes held. The barriers use this stack's line-up, HSE06 edges for the channel, and dielectric-dependent PBE0 edges for the vibrating glass. The channel is two mirrored halves, whose backs are capped with hydrogen and face each other across a gap.", "check_against_measurements": {"summary": "Barriers for holes were compared with 18 photoemission values from three groups, mostly of simple oxides on GaN. A change of insulator within one group's values was 0.63 eV off, against 1.03 eV for predicting no change, but among the metal oxides alone it was hardly better than predicting no change. Barriers for electrons failed the same check (1.6 eV off, no better than no change), and oxynitrides, the interface's own dipole and the other properties are unchecked.", "properties": {"barrier for holes": {"bar": "missed, with an error in a change of 0.63 eV, where 0.5 was allowed and predicting no change gives 1.03", "least_change_taken_as_resolved": "0.65 eV"}}, "failed": {"barrier for electrons": "an error in a change of 1.63 eV, against a bar of 0.50 and 1.60 for predicting no change"}}, "known_limit": "Against 12 measured cases on GaN and SiC, ten of this method's conduction edges were within about 0.8 eV, as often high as low. MgO's was about 3 eV too low, and that of an oxide of Al and Ti 1.5 eV too high. So a change in the barrier for electrons between insulators was no better than predicting none.", "caveats": ["By our own rule, a cell is partly crystallised if its cations' strongest Bragg peak is over half a perfect crystal's. Glassy ones have 0.15 to 0.4 of it, and some lie between.", "The hybrid's gaps of these glasses can miss those of real films by about 2 eV either way. Silica's is 9.9 eV against a measured 8.9 (Afanas'ev and Stesmans, 2000), and MgO's barriers on GaN are 2.3 eV for holes and 0.1 for electrons, against a measured 1.2 and 2.8 (Supardan and colleagues, 2019)."], "against_photoemission": "This very pair wasn't compared. In the check's SiO₂ on GaN, the barrier for holes is within 0.1 eV of the median of 2 series of measurements (whose values span 1.2 eV). This design may miss by another amount.", "quench_ps": 13.8, "partly_crystallised": false, "strongest_bragg_peak_of_the_cations": 0.264, "barriers_ev": {"electrons": 4.283, "holes": 2.281}, "r2scan_gap_at_one_k_point_ev": 2.316, "largest_force_left_ev_angstrom": 0.129, "structure_from_learned_potential": {"lattice_angstrom": [[9.567, 5.524, 0.0], [-9.567, 5.524, 0.0], [0.0, 0.0, 46.747]], "sites_fractional": [["Ga", 0.0032, 0.4974, 0.601], ["Ga", 0.1742, 0.841, 0.5991], ["Ga", 0.0102, 0.0073, 0.5985], ["Ga", 0.1728, 0.3384, 0.5988], ["Ga", 0.336, 0.6789, 0.6019], ["Ga", 0.3441, 0.1762, 0.6003], ["Ga", 0.5087, 0.5033, 0.5991], ["Ga", 0.6717, 0.8277, 0.6024], ["Ga", 0.5099, 0.0061, 0.6013], ["Ga", 0.675, 0.3366, 0.6003], ["Ga", 0.8392, 0.6667, 0.595], ["Ga", 0.8478, 0.1689, 0.6004], ["N", 0.1657, 0.6695, 0.5867], ["N", 0.3413, 0.0063, 0.5867], ["N", 0.176, 0.1725, 0.5855], ["N", 0.341, 0.51, 0.589], ["N", 0.5088, 0.8372, 0.5878], ["N", 0.5086, 0.3387, 0.5852], ["N", 0.6696, 0.6671, 0.5844], ["N", 0.8367, 0.9953, 0.5871], ["N", 0.6783, 0.1691, 0.5879], ["N", 0.8401, 0.4982, 0.5854], ["N", 0.0096, 0.8406, 0.5862], ["N", 0.0065, 0.3349, 0.585], ["Ga", 0.1658, 0.6663, 0.5449], ["Ga", 0.3349, 0.0014, 0.5448], ["Ga", 0.1684, 0.1677, 0.5442], ["Ga", 0.3346, 0.502, 0.5454], ["Ga", 0.5016, 0.8338, 0.5457], ["Ga", 0.5012, 0.3341, 0.5442], ["Ga", 0.6659, 0.6671, 0.5437], ["Ga", 0.8327, 0.9986, 0.545], ["Ga", 0.6683, 0.1668, 0.5454], ["Ga", 0.8341, 0.4982, 0.5442], ["Ga", 0.0022, 0.8352, 0.5439], ["Ga", 0.0002, 0.3333, 0.5442], ["N", 0.0, 0.5, 0.531], ["N", 0.1667, 0.8333, 0.531], ["N", 0.0, 0.0, 0.531], ["N", 0.1667, 0.3333, 0.531], ["N", 0.3333, 0.6667, 0.531], ["N", 0.3333, 0.1667, 0.531], ["N", 0.5, 0.5, 0.531], ["N", 0.6667, 0.8333, 0.531], ["N", 0.5, 0.0, 0.531], ["N", 0.6667, 0.3333, 0.531], ["N", 0.8333, 0.6667, 0.531], ["N", 0.8333, 0.1667, 0.531], ["Ga", 0.0, 0.5, 0.4891], ["Ga", 0.1667, 0.8333, 0.4891], ["Ga", 0.0, 0.0, 0.4891], ["Ga", 0.1667, 0.3333, 0.4891], ["Ga", 0.3333, 0.6667, 0.4891], ["Ga", 0.3333, 0.1667, 0.4891], ["Ga", 0.5, 0.5, 0.4891], ["Ga", 0.6667, 0.8333, 0.4891], ["Ga", 0.5, 0.0, 0.4891], ["Ga", 0.6667, 0.3333, 0.4891], ["Ga", 0.8333, 0.6667, 0.4891], ["Ga", 0.8333, 0.1667, 0.4891], ["N", 0.1667, 0.6667, 0.4754], ["N", 0.3333, 1.0, 0.4754], ["N", 0.1667, 0.1667, 0.4754], ["N", 0.3333, 0.5, 0.4754], ["N", 0.5, 0.8333, 0.4754], ["N", 0.5, 0.3333, 0.4754], ["N", 0.6667, 0.6667, 0.4754], ["N", 0.8333, 1.0, 0.4754], ["N", 0.6667, 0.1667, 0.4754], ["N", 0.8333, 0.5, 0.4754], ["N", 0.0, 0.8333, 0.4754], ["N", 1.0, 0.3333, 0.4754], ["Ga", 0.1667, 0.6667, 0.4335], ["Ga", 0.3333, 1.0, 0.4335], ["Ga", 0.1667, 0.1667, 0.4335], ["Ga", 0.3333, 0.5, 0.4335], ["Ga", 0.5, 0.8333, 0.4335], ["Ga", 0.5, 0.3333, 0.4335], ["Ga", 0.6667, 0.6667, 0.4335], ["Ga", 0.8333, 1.0, 0.4335], ["Ga", 0.6667, 0.1667, 0.4335], ["Ga", 0.8333, 0.5, 0.4335], ["Ga", 0.0, 0.8333, 0.4335], ["Ga", 1.0, 0.3333, 0.4335], ["N", 0.0, 0.5, 0.4198], ["N", 0.1667, 0.8333, 0.4198], ["N", 0.0, 0.0, 0.4198], ["N", 0.1667, 0.3333, 0.4198], ["N", 0.3333, 0.6667, 0.4198], ["N", 0.3333, 0.1667, 0.4198], ["N", 0.5, 0.5, 0.4198], ["N", 0.6667, 0.8333, 0.4198], ["N", 0.5, 0.0, 0.4198], ["N", 0.6667, 0.3333, 0.4198], ["N", 0.8333, 0.6667, 0.4198], ["N", 0.8333, 0.1667, 0.4198], ["Ga", 0.0, 0.5, 0.378], ["Ga", 0.1667, 0.8333, 0.378], ["Ga", 0.0, 0.0, 0.378], ["Ga", 0.1667, 0.3333, 0.378], ["Ga", 0.3333, 0.6667, 0.378], ["Ga", 0.3333, 0.1667, 0.378], ["Ga", 0.5, 0.5, 0.378], ["Ga", 0.6667, 0.8333, 0.378], ["Ga", 0.5, 0.0, 0.378], ["Ga", 0.6667, 0.3333, 0.378], ["Ga", 0.8333, 0.6667, 0.378], ["Ga", 0.8333, 0.1667, 0.378], ["N", 0.1667, 0.6667, 0.3643], ["N", 0.3333, 1.0, 0.3643], ["N", 0.1667, 0.1667, 0.3643], ["N", 0.3333, 0.5, 0.3643], ["N", 0.5, 0.8333, 0.3643], ["N", 0.5, 0.3333, 0.3643], ["N", 0.6667, 0.6667, 0.3643], ["N", 0.8333, 1.0, 0.3643], ["N", 0.6667, 0.1667, 0.3643], ["N", 0.8333, 0.5, 0.3643], ["N", 0.0, 0.8333, 0.3643], ["N", 1.0, 0.3333, 0.3643], ["H", 0.3333, 1.0, 0.3425], ["H", 0.1667, 0.1667, 0.3425], ["H", 0.3333, 0.5, 0.3425], ["H", 0.5, 0.8333, 0.3425], ["H", 0.6667, 0.6667, 0.3425], ["H", 0.6667, 0.1667, 0.3425], ["H", 0.8333, 0.5, 0.3425], ["H", 0.0, 0.8333, 0.3425], ["H", 1.0, 0.3333, 0.3425], ["Ga", 0.9934, 0.4972, 0.999], ["Ga", 0.1602, 0.8287, 1.0], ["Ga", 0.9917, 0.0048, 0.9966], ["Ga", 0.1605, 0.3237, 0.998], ["Ga", 0.3239, 0.6635, 0.9964], ["Ga", 0.3331, 0.1588, 0.0048], ["Ga", 0.4965, 0.5014, 0.0028], ["Ga", 0.6639, 0.8301, 0.0013], ["Ga", 0.4972, 0.0035, 0.0016], ["Ga", 0.6662, 0.3332, 0.0021], ["Ga", 0.8261, 0.6601, 0.003], ["Ga", 0.8259, 0.1635, 0.9972], ["N", 0.1605, 0.663, 0.013], ["N", 0.3249, 0.9915, 0.0156], ["N", 0.1669, 0.1625, 0.0133], ["N", 0.3235, 0.4969, 0.0127], ["N", 0.4935, 0.8303, 0.0115], ["N", 0.4962, 0.3307, 0.0137], ["N", 0.6631, 0.6642, 0.0161], ["N", 0.8295, 0.001, 0.0133], ["N", 0.6659, 0.1678, 0.0158], ["N", 0.8304, 0.4984, 0.0154], ["N", 0.9936, 0.8342, 0.0127], ["N", 0.997, 0.3301, 0.0115], ["Ga", 0.1661, 0.666, 0.0548], ["Ga", 0.3323, 0.9981, 0.0567], ["Ga", 0.1655, 0.1661, 0.0555], ["Ga", 0.3307, 0.4999, 0.0548], ["Ga", 0.4985, 0.8322, 0.0546], ["Ga", 0.5005, 0.3335, 0.0562], ["Ga", 0.6669, 0.6669, 0.0568], ["Ga", 0.8337, 0.0011, 0.0549], ["Ga", 0.6677, 0.1668, 0.0562], ["Ga", 0.8337, 0.4999, 0.0564], ["Ga", 0.9998, 0.8346, 0.0549], ["Ga", 0.9991, 0.3325, 0.0542], ["N", 0.0, 0.5, 0.0692], ["N", 0.1667, 0.8333, 0.0692], ["N", 0.0, 0.0, 0.0692], ["N", 0.1667, 0.3333, 0.0692], ["N", 0.3333, 0.6667, 0.0692], ["N", 0.3333, 0.1667, 0.0692], ["N", 0.5, 0.5, 0.0692], ["N", 0.6667, 0.8333, 0.0692], ["N", 0.5, 0.0, 0.0692], ["N", 0.6667, 0.3333, 0.0692], ["N", 0.8333, 0.6667, 0.0692], ["N", 0.8333, 0.1667, 0.0692], ["Ga", 0.0, 0.5, 0.1111], ["Ga", 0.1667, 0.8333, 0.1111], ["Ga", 0.0, 0.0, 0.1111], ["Ga", 0.1667, 0.3333, 0.1111], ["Ga", 0.3333, 0.6667, 0.1111], ["Ga", 0.3333, 0.1667, 0.1111], ["Ga", 0.5, 0.5, 0.1111], ["Ga", 0.6667, 0.8333, 0.1111], ["Ga", 0.5, 0.0, 0.1111], ["Ga", 0.6667, 0.3333, 0.1111], ["Ga", 0.8333, 0.6667, 0.1111], ["Ga", 0.8333, 0.1667, 0.1111], ["N", 0.1667, 0.6667, 0.1248], ["N", 0.3333, 1.0, 0.1248], ["N", 0.1667, 0.1667, 0.1248], ["N", 0.3333, 0.5, 0.1248], ["N", 0.5, 0.8333, 0.1248], ["N", 0.5, 0.3333, 0.1248], ["N", 0.6667, 0.6667, 0.1248], ["N", 0.8333, 1.0, 0.1248], ["N", 0.6667, 0.1667, 0.1248], ["N", 0.8333, 0.5, 0.1248], ["N", 0.0, 0.8333, 0.1248], ["N", 1.0, 0.3333, 0.1248], ["Ga", 0.1667, 0.6667, 0.1667], ["Ga", 0.3333, 1.0, 0.1667], ["Ga", 0.1667, 0.1667, 0.1667], ["Ga", 0.3333, 0.5, 0.1667], ["Ga", 0.5, 0.8333, 0.1667], ["Ga", 0.5, 0.3333, 0.1667], ["Ga", 0.6667, 0.6667, 0.1667], ["Ga", 0.8333, 1.0, 0.1667], ["Ga", 0.6667, 0.1667, 0.1667], ["Ga", 0.8333, 0.5, 0.1667], ["Ga", 0.0, 0.8333, 0.1667], ["Ga", 1.0, 0.3333, 0.1667], ["N", 0.0, 0.5, 0.1804], ["N", 0.1667, 0.8333, 0.1804], ["N", 0.0, 0.0, 0.1804], ["N", 0.1667, 0.3333, 0.1804], ["N", 0.3333, 0.6667, 0.1804], ["N", 0.3333, 0.1667, 0.1804], ["N", 0.5, 0.5, 0.1804], ["N", 0.6667, 0.8333, 0.1804], ["N", 0.5, 0.0, 0.1804], ["N", 0.6667, 0.3333, 0.1804], ["N", 0.8333, 0.6667, 0.1804], ["N", 0.8333, 0.1667, 0.1804], ["Ga", 0.0, 0.5, 0.2222], ["Ga", 0.1667, 0.8333, 0.2222], ["Ga", 0.0, 0.0, 0.2222], ["Ga", 0.1667, 0.3333, 0.2222], ["Ga", 0.3333, 0.6667, 0.2222], ["Ga", 0.3333, 0.1667, 0.2222], ["Ga", 0.5, 0.5, 0.2222], ["Ga", 0.6667, 0.8333, 0.2222], ["Ga", 0.5, 0.0, 0.2222], ["Ga", 0.6667, 0.3333, 0.2222], ["Ga", 0.8333, 0.6667, 0.2222], ["Ga", 0.8333, 0.1667, 0.2222], ["N", 0.1667, 0.6667, 0.2359], ["N", 0.3333, 1.0, 0.2359], ["N", 0.1667, 0.1667, 0.2359], ["N", 0.3333, 0.5, 0.2359], ["N", 0.5, 0.8333, 0.2359], ["N", 0.5, 0.3333, 0.2359], ["N", 0.6667, 0.6667, 0.2359], ["N", 0.8333, 1.0, 0.2359], ["N", 0.6667, 0.1667, 0.2359], ["N", 0.8333, 0.5, 0.2359], ["N", 0.0, 0.8333, 0.2359], ["N", 1.0, 0.3333, 0.2359], ["H", 0.3333, 1.0, 0.2577], ["H", 0.1667, 0.1667, 0.2577], ["H", 0.3333, 0.5, 0.2577], ["H", 0.5, 0.8333, 0.2577], ["H", 0.6667, 0.6667, 0.2577], ["H", 0.6667, 0.1667, 0.2577], ["H", 0.8333, 0.5, 0.2577], ["H", 0.0, 0.8333, 0.2577], ["H", 1.0, 0.3333, 0.2577], ["O", 0.6551, 0.8492, 0.8104], ["O", 0.0762, 0.0732, 0.7384], ["P", 0.0155, 0.734, 0.8959], ["Si", 0.1144, 0.4923, 0.8741], ["O", 0.5397, 0.5066, 0.7319], ["O", 0.9018, 0.1426, 0.637], ["Si", 0.8695, 0.368, 0.7251], ["O", 0.0004, 0.6006, 0.8162], ["O", 0.9829, 0.8629, 0.6731], ["O", 0.754, 0.142, 0.961], ["O", 0.9561, 0.8882, 0.9563], ["O", 0.8872, 0.406, 0.6916], ["P", 0.1109, 0.3989, 0.7579], ["Si", 0.1096, 0.9204, 0.9426], ["O", 0.8386, 0.2984, 0.8201], ["O", 0.7593, 0.8203, 0.8608], ["O", 0.5556, 0.5024, 0.6407], ["O", 0.0966, 0.3393, 0.8664], ["Si", 0.28, 0.5207, 0.7042], ["O", 0.5216, 0.8041, 0.8601], ["Si", 0.289, 0.6333, 0.9239], ["Si", 0.349, 0.9495, 0.7611], ["O", 0.0312, 0.7489, 0.7724], ["O", 0.8286, 0.6978, 0.8091], ["Si", 0.6339, 0.1759, 0.9517], ["O", 0.5991, 0.5571, 0.8854], ["Si", 0.1652, 0.2459, 0.8745], ["O", 0.1618, 0.3186, 0.638], ["O", 0.8328, 0.6674, 0.6328], ["O", 0.7911, 0.6204, 0.9605], ["Si", 0.9306, 0.7073, 0.6844], ["O", 0.2435, 0.9864, 0.7449], ["Si", 0.2193, 0.0907, 0.725], ["Si", 0.4114, 0.8286, 0.7129], ["O", 0.6007, 0.1581, 0.918], ["O", 0.1177, 0.5034, 0.7777], ["O", 0.4391, 0.3587, 0.921], ["O", 0.3751, 0.225, 0.6384], ["O", 0.8801, 0.4925, 0.7451], ["Si", 0.4043, 0.4575, 0.9404], ["O", 0.3446, 0.2489, 0.7291], ["O", 0.08, 0.8895, 0.9083], ["Si", 0.4415, 0.3842, 0.7099], ["O", 0.6324, 0.5057, 0.7832], ["O", 0.3853, 0.5599, 0.9192], ["O", 0.079, 0.062, 0.6395], ["O", 0.7407, 0.4592, 0.8284], ["Si", 0.6269, 0.0705, 0.7409], ["Si", 0.3646, 0.7684, 0.8686], ["O", 0.0038, 0.7237, 0.7154], ["O", 0.0186, 0.1506, 0.9667], ["O", 0.3357, 0.9237, 0.7952], ["O", 0.1219, 0.7262, 0.8789], ["O", 0.4839, 0.9982, 0.6399], ["O", 0.3608, 0.7727, 0.9037], ["O", 0.9946, 0.4414, 0.6378], ["O", 0.2208, 0.0599, 0.6906], ["O", 0.6971, 0.8139, 0.9641], ["Si", 0.84, 0.5059, 0.9426], ["O", 0.353, 0.8891, 0.8511], ["O", 0.5852, 0.568, 0.8315], ["O", 0.2105, 0.9114, 0.6428], ["O", 0.6536, 0.3297, 0.639], ["Si", 0.6628, 0.2828, 0.895], ["O", 0.6291, 0.7437, 0.7621], ["O", 0.1179, 0.197, 0.9081], ["O", 0.6654, 0.7737, 0.6406], ["O", 0.1438, 0.0934, 0.7957], ["Si", 0.1626, 0.0454, 0.8273], ["Si", 0.6441, 0.6075, 0.7558], ["O", 0.7285, 0.2236, 0.7291], ["O", 0.2492, 0.3474, 0.956], ["O", 0.4032, 0.6823, 0.7063], ["Si", 0.9343, 0.6588, 0.7458], ["O", 0.4866, 0.0807, 0.9678], ["O", 0.2035, 0.0894, 0.9474], ["O", 0.3261, 0.0956, 0.832], ["O", 0.5447, 0.2996, 0.8781], ["O", 0.5244, 0.3444, 0.6865], ["O", 0.9628, 0.6513, 0.9239], ["O", 0.5679, 0.1013, 0.8248], ["O", 0.9895, 0.3352, 0.7355], ["O", 0.7579, 0.6403, 0.6825], ["O", 0.3338, 0.8634, 0.687], ["O", 0.8012, 0.679, 0.7452], ["O", 0.3012, 0.7273, 0.6376], ["Si", 0.3993, 0.0021, 0.826], ["O", 0.5702, 0.9586, 0.7145], ["Si", 0.7414, 0.7032, 0.8831], ["O", 0.3523, 0.4368, 0.6911], ["O", 0.7318, 0.238, 0.8703], ["Si", 0.524, 0.338, 0.652], ["Si", 0.8919, 0.4567, 0.8318], ["O", 0.9659, 0.4708, 0.8623], ["Si", 0.7162, 0.8935, 0.7788], ["O", 0.2401, 0.4564, 0.737], ["P", 0.0417, 0.1889, 0.6522], ["Si", 0.0442, 0.0979, 0.7711], ["Si", 0.1323, 0.981, 0.6628], ["Si", 0.342, 0.8734, 0.6528], ["O", 0.5143, 0.5308, 0.9649], ["O", 0.8838, 0.694, 0.8767], ["O", 0.6852, 0.3436, 0.9617], ["O", 0.3333, 0.3427, 0.8708], ["Si", 0.1369, 0.1915, 0.9421], ["O", 0.7584, 0.0473, 0.8457], ["O", 0.0773, 0.8745, 0.8254], ["O", 0.8867, 0.9755, 0.7783], ["O", 0.0122, 0.6444, 0.6666], ["O", 0.0898, 0.2637, 0.773], ["O", 0.1719, 0.8447, 0.961], ["Si", 0.9932, 0.736, 0.8064], ["P", 0.6891, 0.5556, 0.8146], ["Si", 0.7921, 0.7666, 0.9482], ["O", 0.5016, 0.0835, 0.7552], ["O", 0.139, 0.5201, 0.9087], ["Si", 0.7036, 0.6563, 0.6504], ["O", 0.1137, 0.1119, 0.8529], ["O", 0.288, 0.6553, 0.9578], ["Si", 0.6697, 0.8775, 0.8444], ["O", 0.1543, 0.5147, 0.6858], ["O", 0.0414, 0.1822, 0.6834], ["O", 0.767, 0.4253, 0.9124], ["O", 0.7687, 0.7668, 0.915], ["O", 0.337, 0.8165, 0.7435], ["Si", 0.0157, 0.5001, 0.6698], ["O", 0.9523, 0.4883, 0.9613], ["Si", 0.7216, 0.1685, 0.8396], ["O", 0.2559, 0.6096, 0.858], ["O", 0.687, 0.0099, 0.7648], ["Si", 0.4788, 0.3946, 0.8871]]}, "structure_after_r2scan": {"lattice_angstrom": [[9.567, 5.524, 0.0], [-9.567, 5.524, 0.0], [0.0, 0.0, 46.747]], "sites_fractional": [["Ga", 0.001, 0.4956, 0.6011], ["Ga", 0.1722, 0.8396, 0.5995], ["Ga", 0.0085, 0.0057, 0.5989], ["Ga", 0.1706, 0.3367, 0.5993], ["Ga", 0.3337, 0.6777, 0.6023], ["Ga", 0.3424, 0.1753, 0.6005], ["Ga", 0.5069, 0.5028, 0.5991], ["Ga", 0.6694, 0.8274, 0.6024], ["Ga", 0.5067, 0.0044, 0.6019], ["Ga", 0.6729, 0.3357, 0.6009], ["Ga", 0.8377, 0.6667, 0.5954], ["Ga", 0.8454, 0.168, 0.6007], ["N", 0.1637, 0.668, 0.5868], ["N", 0.3393, 0.0053, 0.5869], ["N", 0.1742, 0.1713, 0.5858], ["N", 0.3387, 0.5087, 0.5891], ["N", 0.5065, 0.8365, 0.588], ["N", 0.5071, 0.3381, 0.5853], ["N", 0.668, 0.6667, 0.5845], ["N", 0.8356, 0.9947, 0.5872], ["N", 0.6758, 0.168, 0.5883], ["N", 0.8381, 0.4981, 0.5858], ["N", 0.0083, 0.84, 0.5862], ["N", 0.0049, 0.3336, 0.5852], ["Ga", 0.1656, 0.6662, 0.545], ["Ga", 0.3346, 0.0013, 0.545], ["Ga", 0.1683, 0.1677, 0.5444], ["Ga", 0.3342, 0.5018, 0.5455], ["Ga", 0.5013, 0.8338, 0.5458], ["Ga", 0.5011, 0.334, 0.5443], ["Ga", 0.6658, 0.6671, 0.5438], ["Ga", 0.8326, 0.9985, 0.5451], ["Ga", 0.6679, 0.1667, 0.5456], ["Ga", 0.8338, 0.4983, 0.5444], ["Ga", 0.0021, 0.8351, 0.5441], ["Ga", 0.0002, 0.3332, 0.5443], ["N", 0.0, 0.5, 0.531], ["N", 0.1667, 0.8333, 0.531], ["N", 0.0, 0.0, 0.531], ["N", 0.1667, 0.3333, 0.531], ["N", 0.3333, 0.6667, 0.531], ["N", 0.3333, 0.1667, 0.531], ["N", 0.5, 0.5, 0.531], ["N", 0.6667, 0.8333, 0.531], ["N", 0.5, 0.0, 0.531], ["N", 0.6667, 0.3333, 0.531], ["N", 0.8333, 0.6667, 0.531], ["N", 0.8333, 0.1667, 0.531], ["Ga", 0.0, 0.5, 0.4891], ["Ga", 0.1667, 0.8333, 0.4891], ["Ga", 0.0, 0.0, 0.4891], ["Ga", 0.1667, 0.3333, 0.4891], ["Ga", 0.3333, 0.6667, 0.4891], ["Ga", 0.3333, 0.1667, 0.4891], ["Ga", 0.5, 0.5, 0.4891], ["Ga", 0.6667, 0.8333, 0.4891], ["Ga", 0.5, 0.0, 0.4891], ["Ga", 0.6667, 0.3333, 0.4891], ["Ga", 0.8333, 0.6667, 0.4891], ["Ga", 0.8333, 0.1667, 0.4891], ["N", 0.1667, 0.6667, 0.4754], ["N", 0.3333, 1.0, 0.4754], ["N", 0.1667, 0.1667, 0.4754], ["N", 0.3333, 0.5, 0.4754], ["N", 0.5, 0.8333, 0.4754], ["N", 0.5, 0.3333, 0.4754], ["N", 0.6667, 0.6667, 0.4754], ["N", 0.8333, 1.0, 0.4754], ["N", 0.6667, 0.1667, 0.4754], ["N", 0.8333, 0.5, 0.4754], ["N", 0.0, 0.8333, 0.4754], ["N", 1.0, 0.3333, 0.4754], ["Ga", 0.1667, 0.6667, 0.4335], ["Ga", 0.3333, 1.0, 0.4335], ["Ga", 0.1667, 0.1667, 0.4335], ["Ga", 0.3333, 0.5, 0.4335], ["Ga", 0.5, 0.8333, 0.4335], ["Ga", 0.5, 0.3333, 0.4335], ["Ga", 0.6667, 0.6667, 0.4335], ["Ga", 0.8333, 1.0, 0.4335], ["Ga", 0.6667, 0.1667, 0.4335], ["Ga", 0.8333, 0.5, 0.4335], ["Ga", 0.0, 0.8333, 0.4335], ["Ga", 1.0, 0.3333, 0.4335], ["N", 0.0, 0.5, 0.4198], ["N", 0.1667, 0.8333, 0.4198], ["N", 0.0, 0.0, 0.4198], ["N", 0.1667, 0.3333, 0.4198], ["N", 0.3333, 0.6667, 0.4198], ["N", 0.3333, 0.1667, 0.4198], ["N", 0.5, 0.5, 0.4198], ["N", 0.6667, 0.8333, 0.4198], ["N", 0.5, 0.0, 0.4198], ["N", 0.6667, 0.3333, 0.4198], ["N", 0.8333, 0.6667, 0.4198], ["N", 0.8333, 0.1667, 0.4198], ["Ga", 0.0, 0.5, 0.378], ["Ga", 0.1667, 0.8333, 0.378], ["Ga", 0.0, 0.0, 0.378], ["Ga", 0.1667, 0.3333, 0.378], ["Ga", 0.3333, 0.6667, 0.378], ["Ga", 0.3333, 0.1667, 0.378], ["Ga", 0.5, 0.5, 0.378], ["Ga", 0.6667, 0.8333, 0.378], ["Ga", 0.5, 0.0, 0.378], ["Ga", 0.6667, 0.3333, 0.378], ["Ga", 0.8333, 0.6667, 0.378], ["Ga", 0.8333, 0.1667, 0.378], ["N", 0.1667, 0.6667, 0.3643], ["N", 0.3333, 1.0, 0.3643], ["N", 0.1667, 0.1667, 0.3643], ["N", 0.3333, 0.5, 0.3643], ["N", 0.5, 0.8333, 0.3643], ["N", 0.5, 0.3333, 0.3643], ["N", 0.6667, 0.6667, 0.3643], ["N", 0.8333, 1.0, 0.3643], ["N", 0.6667, 0.1667, 0.3643], ["N", 0.8333, 0.5, 0.3643], ["N", 0.0, 0.8333, 0.3643], ["N", 1.0, 0.3333, 0.3643], ["H", 0.3333, 1.0, 0.3425], ["H", 0.1667, 0.1667, 0.3425], ["H", 0.3333, 0.5, 0.3425], ["H", 0.5, 0.8333, 0.3425], ["H", 0.6667, 0.6667, 0.3425], ["H", 0.6667, 0.1667, 0.3425], ["H", 0.8333, 0.5, 0.3425], ["H", 0.0, 0.8333, 0.3425], ["H", 1.0, 0.3333, 0.3425], ["Ga", 0.9932, 0.4984, 0.9987], ["Ga", 0.1599, 0.8297, 0.9998], ["Ga", 0.9914, 0.0057, 0.9966], ["Ga", 0.1604, 0.3245, 0.9981], ["Ga", 0.3229, 0.6637, 0.9962], ["Ga", 0.3337, 0.1591, 0.0037], ["Ga", 0.4958, 0.5021, 0.0025], ["Ga", 0.6634, 0.8307, 0.0013], ["Ga", 0.4969, 0.0049, 0.0016], ["Ga", 0.6662, 0.3343, 0.002], ["Ga", 0.8256, 0.661, 0.0027], ["Ga", 0.8257, 0.1638, 0.9969], ["N", 0.1603, 0.664, 0.0129], ["N", 0.3246, 0.992, 0.0156], ["N", 0.1673, 0.163, 0.0131], ["N", 0.3234, 0.4978, 0.0127], ["N", 0.4932, 0.8312, 0.0114], ["N", 0.496, 0.3316, 0.0135], ["N", 0.6628, 0.6646, 0.016], ["N", 0.8292, 0.0018, 0.0133], ["N", 0.6662, 0.1689, 0.0158], ["N", 0.8303, 0.4997, 0.0153], ["N", 0.9932, 0.8348, 0.0126], ["N", 0.9965, 0.3311, 0.0113], ["Ga", 0.166, 0.6661, 0.0547], ["Ga", 0.3321, 0.9983, 0.0566], ["Ga", 0.1658, 0.1661, 0.0553], ["Ga", 0.3306, 0.5001, 0.0547], ["Ga", 0.4983, 0.8323, 0.0545], ["Ga", 0.5002, 0.3334, 0.056], ["Ga", 0.6669, 0.6669, 0.0567], ["Ga", 0.8336, 0.0013, 0.0549], ["Ga", 0.6677, 0.167, 0.0561], ["Ga", 0.8337, 0.5001, 0.0563], ["Ga", 0.9997, 0.8345, 0.0547], ["Ga", 0.9989, 0.3327, 0.0541], ["N", 0.0, 0.5, 0.0692], ["N", 0.1667, 0.8333, 0.0692], ["N", 0.0, 0.0, 0.0692], ["N", 0.1667, 0.3333, 0.0692], ["N", 0.3333, 0.6667, 0.0692], ["N", 0.3333, 0.1667, 0.0692], ["N", 0.5, 0.5, 0.0692], ["N", 0.6667, 0.8333, 0.0692], ["N", 0.5, 0.0, 0.0692], ["N", 0.6667, 0.3333, 0.0692], ["N", 0.8333, 0.6667, 0.0692], ["N", 0.8333, 0.1667, 0.0692], ["Ga", 0.0, 0.5, 0.1111], ["Ga", 0.1667, 0.8333, 0.1111], ["Ga", 0.0, 0.0, 0.1111], ["Ga", 0.1667, 0.3333, 0.1111], ["Ga", 0.3333, 0.6667, 0.1111], ["Ga", 0.3333, 0.1667, 0.1111], ["Ga", 0.5, 0.5, 0.1111], ["Ga", 0.6667, 0.8333, 0.1111], ["Ga", 0.5, 0.0, 0.1111], ["Ga", 0.6667, 0.3333, 0.1111], ["Ga", 0.8333, 0.6667, 0.1111], ["Ga", 0.8333, 0.1667, 0.1111], ["N", 0.1667, 0.6667, 0.1248], ["N", 0.3333, 1.0, 0.1248], ["N", 0.1667, 0.1667, 0.1248], ["N", 0.3333, 0.5, 0.1248], ["N", 0.5, 0.8333, 0.1248], ["N", 0.5, 0.3333, 0.1248], ["N", 0.6667, 0.6667, 0.1248], ["N", 0.8333, 1.0, 0.1248], ["N", 0.6667, 0.1667, 0.1248], ["N", 0.8333, 0.5, 0.1248], ["N", 0.0, 0.8333, 0.1248], ["N", 1.0, 0.3333, 0.1248], ["Ga", 0.1667, 0.6667, 0.1667], ["Ga", 0.3333, 1.0, 0.1667], ["Ga", 0.1667, 0.1667, 0.1667], ["Ga", 0.3333, 0.5, 0.1667], ["Ga", 0.5, 0.8333, 0.1667], ["Ga", 0.5, 0.3333, 0.1667], ["Ga", 0.6667, 0.6667, 0.1667], ["Ga", 0.8333, 1.0, 0.1667], ["Ga", 0.6667, 0.1667, 0.1667], ["Ga", 0.8333, 0.5, 0.1667], ["Ga", 0.0, 0.8333, 0.1667], ["Ga", 1.0, 0.3333, 0.1667], ["N", 0.0, 0.5, 0.1804], ["N", 0.1667, 0.8333, 0.1804], ["N", 0.0, 0.0, 0.1804], ["N", 0.1667, 0.3333, 0.1804], ["N", 0.3333, 0.6667, 0.1804], ["N", 0.3333, 0.1667, 0.1804], ["N", 0.5, 0.5, 0.1804], ["N", 0.6667, 0.8333, 0.1804], ["N", 0.5, 0.0, 0.1804], ["N", 0.6667, 0.3333, 0.1804], ["N", 0.8333, 0.6667, 0.1804], ["N", 0.8333, 0.1667, 0.1804], ["Ga", 0.0, 0.5, 0.2222], ["Ga", 0.1667, 0.8333, 0.2222], ["Ga", 0.0, 0.0, 0.2222], ["Ga", 0.1667, 0.3333, 0.2222], ["Ga", 0.3333, 0.6667, 0.2222], ["Ga", 0.3333, 0.1667, 0.2222], ["Ga", 0.5, 0.5, 0.2222], ["Ga", 0.6667, 0.8333, 0.2222], ["Ga", 0.5, 0.0, 0.2222], ["Ga", 0.6667, 0.3333, 0.2222], ["Ga", 0.8333, 0.6667, 0.2222], ["Ga", 0.8333, 0.1667, 0.2222], ["N", 0.1667, 0.6667, 0.2359], ["N", 0.3333, 1.0, 0.2359], ["N", 0.1667, 0.1667, 0.2359], ["N", 0.3333, 0.5, 0.2359], ["N", 0.5, 0.8333, 0.2359], ["N", 0.5, 0.3333, 0.2359], ["N", 0.6667, 0.6667, 0.2359], ["N", 0.8333, 1.0, 0.2359], ["N", 0.6667, 0.1667, 0.2359], ["N", 0.8333, 0.5, 0.2359], ["N", 0.0, 0.8333, 0.2359], ["N", 1.0, 0.3333, 0.2359], ["H", 0.3333, 1.0, 0.2577], ["H", 0.1667, 0.1667, 0.2577], ["H", 0.3333, 0.5, 0.2577], ["H", 0.5, 0.8333, 0.2577], ["H", 0.6667, 0.6667, 0.2577], ["H", 0.6667, 0.1667, 0.2577], ["H", 0.8333, 0.5, 0.2577], ["H", 0.0, 0.8333, 0.2577], ["H", 1.0, 0.3333, 0.2577], ["O", 0.6467, 0.8481, 0.8097], ["O", 0.0729, 0.0793, 0.7386], ["P", 0.0121, 0.7359, 0.8956], ["Si", 0.1077, 0.4938, 0.8739], ["O", 0.5264, 0.5083, 0.7315], ["O", 0.8952, 0.1403, 0.6375], ["Si", 0.8441, 0.361, 0.7245], ["O", 0.9922, 0.6046, 0.8174], ["O", 0.9798, 0.8621, 0.6753], ["O", 0.7508, 0.1437, 0.961], ["O", 0.9559, 0.8886, 0.9561], ["O", 0.8692, 0.4063, 0.6913], ["P", 0.0836, 0.3894, 0.7575], ["Si", 0.1096, 0.9227, 0.9423], ["O", 0.8306, 0.2986, 0.8197], ["O", 0.7515, 0.8205, 0.8602], ["O", 0.5522, 0.503, 0.6406], ["O", 0.0924, 0.3415, 0.8664], ["Si", 0.2595, 0.5074, 0.7048], ["O", 0.5147, 0.8061, 0.8595], ["Si", 0.2841, 0.6325, 0.9237], ["Si", 0.335, 0.9412, 0.7619], ["O", 0.0137, 0.7403, 0.7723], ["O", 0.8158, 0.6963, 0.8097], ["Si", 0.6319, 0.1792, 0.9515], ["O", 0.5988, 0.56, 0.8859], ["Si", 0.1621, 0.2491, 0.8743], ["O", 0.155, 0.315, 0.6384], ["O", 0.8303, 0.6778, 0.6331], ["O", 0.7882, 0.6215, 0.9604], ["Si", 0.9226, 0.7029, 0.6846], ["O", 0.232, 0.9829, 0.746], ["Si", 0.214, 0.0905, 0.7258], ["Si", 0.3946, 0.8174, 0.7138], ["O", 0.596, 0.16, 0.918], ["O", 0.0927, 0.498, 0.7764], ["O", 0.4383, 0.3608, 0.9209], ["O", 0.3721, 0.2251, 0.6386], ["O", 0.85, 0.4808, 0.7455], ["Si", 0.4016, 0.4584, 0.9402], ["O", 0.3436, 0.2465, 0.7299], ["O", 0.0804, 0.8917, 0.908], ["Si", 0.4315, 0.3819, 0.7102], ["O", 0.6216, 0.5082, 0.7828], ["O", 0.3806, 0.5594, 0.919], ["O", 0.0713, 0.0574, 0.6402], ["O", 0.731, 0.4564, 0.8274], ["Si", 0.6149, 0.0631, 0.7408], ["Si", 0.3579, 0.7696, 0.8684], ["O", 0.9911, 0.7081, 0.7156], ["O", 0.0157, 0.1506, 0.9666], ["O", 0.3225, 0.9157, 0.796], ["O", 0.1162, 0.7226, 0.879], ["O", 0.4781, 0.9955, 0.6405], ["O", 0.356, 0.7723, 0.9036], ["O", 0.9804, 0.4349, 0.6378], ["O", 0.2172, 0.0611, 0.6913], ["O", 0.6978, 0.8161, 0.9642], ["Si", 0.8374, 0.5065, 0.9423], ["O", 0.3456, 0.8924, 0.8521], ["O", 0.5718, 0.5594, 0.832], ["O", 0.2053, 0.9105, 0.6435], ["O", 0.6502, 0.3313, 0.6395], ["Si", 0.6594, 0.2831, 0.8946], ["O", 0.6178, 0.7455, 0.7613], ["O", 0.1159, 0.1997, 0.9081], ["O", 0.6557, 0.7727, 0.6408], ["O", 0.1382, 0.1022, 0.7957], ["Si", 0.1557, 0.0486, 0.8268], ["Si", 0.6323, 0.609, 0.7554], ["O", 0.7033, 0.2145, 0.7267], ["O", 0.2479, 0.3477, 0.9561], ["O", 0.382, 0.669, 0.7074], ["Si", 0.916, 0.6499, 0.7458], ["O", 0.4858, 0.0876, 0.9684], ["O", 0.2018, 0.0916, 0.9475], ["O", 0.3185, 0.0957, 0.8312], ["O", 0.5427, 0.3026, 0.8779], ["O", 0.5187, 0.3479, 0.6866], ["O", 0.9567, 0.6539, 0.9236], ["O", 0.5593, 0.0988, 0.8244], ["O", 0.9635, 0.3271, 0.7348], ["O", 0.7505, 0.639, 0.6824], ["O", 0.3236, 0.8576, 0.6875], ["O", 0.7893, 0.6801, 0.7443], ["O", 0.2962, 0.7256, 0.6378], ["Si", 0.3904, 0.0006, 0.826], ["O", 0.555, 0.943, 0.7161], ["Si", 0.739, 0.7074, 0.8829], ["O", 0.3341, 0.4255, 0.6917], ["O", 0.7244, 0.2335, 0.8701], ["Si", 0.5201, 0.3393, 0.6523], ["Si", 0.8837, 0.4568, 0.8316], ["O", 0.9573, 0.4685, 0.8622], ["Si", 0.7099, 0.8937, 0.7782], ["O", 0.214, 0.4395, 0.7371], ["P", 0.0349, 0.1854, 0.6527], ["Si", 0.0331, 0.0963, 0.7711], ["Si", 0.1272, 0.9792, 0.6638], ["Si", 0.3355, 0.8709, 0.6533], ["O", 0.5114, 0.533, 0.9647], ["O", 0.882, 0.6996, 0.8763], ["O", 0.6858, 0.3473, 0.9615], ["O", 0.3303, 0.3462, 0.8711], ["Si", 0.134, 0.1929, 0.942], ["O", 0.7527, 0.0473, 0.8447], ["O", 0.0659, 0.878, 0.8244], ["O", 0.8797, 0.9653, 0.7781], ["O", 0.004, 0.6422, 0.6658], ["O", 0.0573, 0.2546, 0.7735], ["O", 0.1724, 0.8481, 0.9609], ["Si", 0.9807, 0.7359, 0.8064], ["P", 0.677, 0.5526, 0.8145], ["Si", 0.7918, 0.7689, 0.9479], ["O", 0.4899, 0.0714, 0.7564], ["O", 0.1338, 0.5202, 0.9086], ["Si", 0.6975, 0.6581, 0.6506], ["O", 0.1098, 0.1142, 0.8531], ["O", 0.284, 0.6537, 0.9578], ["Si", 0.6623, 0.8776, 0.8436], ["O", 0.1358, 0.5033, 0.6858], ["O", 0.0338, 0.1792, 0.6838], ["O", 0.7669, 0.4244, 0.9121], ["O", 0.768, 0.772, 0.9148], ["O", 0.318, 0.8068, 0.744], ["Si", 0.0004, 0.4943, 0.6697], ["O", 0.9521, 0.4932, 0.9611], ["Si", 0.714, 0.1675, 0.8389], ["O", 0.2493, 0.6109, 0.8577], ["O", 0.6911, 0.0175, 0.7643], ["Si", 0.4771, 0.3976, 0.8869]]}, "definitions": "The barrier for holes is the channel's valence edge less the insulator's, and that for electrons is the insulator's conduction edge less the channel's. By our own rule, the glass's valence edge passes over one filled level for every 20 anions, which in oxides usually puts it 0.2 to 0.7 eV under the highest, and with nitrogen can put it further. Its conduction edge passes over up to as many empty levels that are spread over fewer than ten atoms.", "run_times": ["r²SCAN and HSE06 on the channel's crystal (4 atoms): 11 s on 16 vCPUs (Intel Xeon).", "melt, quench and vibrations of the glass with PET-MAD, 6 runs (116 atoms): 1,612 to 3,331 s each on 4 vCPUs (AMD EPYC, Intel Xeon).", "r²SCAN relaxation of the glass in the DFT code, 6 runs (116 atoms): 200 to 483 s each on 16 vCPUs (AMD EPYC).", "levels of the glass in the DFT code, once with HSE06 and twice with dielectric-dependent PBE0, 6 runs (116 atoms): 255 to 432 s each on 16 vCPUs (AMD EPYC, Intel Xeon).", "melt and quench of the insulator on the channel with PET-MAD, 10 runs (299 atoms): 1,452 to 3,161 s each on 16 vCPUs (AMD EPYC).", "r²SCAN relaxation of the stack in the DFT code, 10 runs (389 atoms): 347 to 1,696 s each on 16 vCPUs (AMD EPYC, Intel Xeon)."]}